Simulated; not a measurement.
{"formula": "Bi12GeO20", "space_group": "I23", "property": "the elastic constants, and the bulk, shear and Young's moduli", "method": {"name": "small strains, starting from the crystal as relaxed in optB88-vdW", "program": "VASP 6.6.1", "run_in": "optB88-vdW", "as_run": ["VASP strained the relaxed crystal, in optB88-vdW."], "in_general": "The cell is strained slightly along each independent direction, its atoms are relaxed, and the elastic constants are read from the stresses, in the ground state's own method and magnetic order. The moduli are Hill's means for a dense polycrystal at 0 K. They say how a perfect crystal gives at first, and nothing of when it yields or breaks. Our DFT code, VASP or ABINIT gives the forces and stresses, and our own scripts fit the constants to them. Outside our DFT code they also relax the atoms, and they correct VASP's stress for its cutoff."}, "notes": ["VASP strained the relaxed crystal, in optB88-vdW."], "structure": {"cell": {"a": 10.229}, "sites": [["Bi", "24f", 0.0147, 0.1763, 0.6811], ["Ge", "2a", 0, 0, 0], ["O", "8c", 0.1012, 0.1012, 0.1012], ["O", "8c", 0.3048, 0.3048, 0.3048], ["O", "24f", 0.0123, 0.3674, 0.2463]], "relaxed_in": "optB88-vdW", "starting_structure": "a measured one from the Crystallography Open Database"}, "values": {"bulk_modulus_in_GPa": 60, "shear_modulus_in_GPa": 33, "Young's_modulus_in_GPa": 83}, "notes_on_the_results": {"notes": ["Elastic constants in GPa (atoms relaxed under strains of about 1%): C₁₁ = 122, C₁₂ = 28.4, C₄₄ = 25.9.", "A polycrystal, by Hill's mean: bulk modulus 59.6 GPa, shear modulus 32.9 GPa, Young's modulus 83.4 GPa, Poisson's ratio 0.27."]}, "run_times": {"this_calculation": ["The learned potential PET-OMat, finite-difference Hessian to precondition DFT's relaxation, 3 runs (33 atoms): 10 to 18 s each on 4 vCPUs (AMD EPYC), summing to 46 s.", "VASP, optB88-vdW relaxation in a fixed cell for the elastic constants, 3 runs (33 atoms, 32 k-points): from 4.2 min (2 steps) to 24 min (6 steps) on 32 vCPUs, summing to 44 min.", "Together these used 24 vCPU-hours."]}}